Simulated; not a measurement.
{"formula": "La2NTeF", "space_group": "I-4m2", "property": "Pockels effect", "method": {"name": "r²SCAN perturbation theory for χ⁽²⁾, the Raman tensors, the Born charges and the vibrations at Γ, in a clamped cell at 0 K and at low optical frequency", "program": "The DFT code, with our own scripts for combining those by Veithen, Gonze and Ghosez's formula", "known_error": "In our tests on ten bulk crystals with gaps over 1.5 eV in r²SCAN, a main entry was typically 16% from the measured one and 0.6 to 1.3 times it, but three or four times off against films of AlN and GaN, and other entries were rougher."}, "notes": ["r is in Voigt's notation, with x, y and z along a, b and c. Symmetry gives the entries that aren't listed, and all change sign in the inverted crystal.", "Each largest value is over all polarisations of the light and directions of the field. The field's sense, which isn't given, is the one that makes r positive, and its parts' signs follow that.", "A field E changes the refractive index n by −n³rE/2.", "The values leave out spin–orbit coupling.", "The remaining notes are on the crystal's structure and ground state.", "The gap in r²SCAN is typically 20 to 30% too narrow, by our tests.", "With spin–orbit coupling a gap in r²SCAN is usually too narrow, so it needn't be nearer the real one than the gap without."], "structure": {"cell": {"a": 4.139, "c": 13.339}, "sites": [["La", "4e", 0, 0, 0.3449], ["N", "2c", 0, 0.5, 0.25], ["Te", "2a", 0, 0, 0], ["F", "2d", 0, 0.5, 0.75]], "relaxed_in": "r²SCAN", "starting_structure": "a calculated one from the Alexandria database"}, "values": {"largest_r_pm_per_V": 13.3, "largest_n3r_pm_per_V": 239, "largest_n3r_over_the_permittivity_along_the_field_pm_per_V": 6.5, "of_the_largest_r": {"light_polarised": "at θ = 45° from z and φ = 0° from x", "field": "at θ = 83° from z and φ = 0° from x", "electrons_part_pm_per_V": 2.43, "ions_part_pm_per_V": 10.9, "clamped_permittivity_along_the_field": 41.2, "vibrations_that_give_most": [{"frequency_cm-1": 66, "part_pm_per_V": 6.87, "kinetic_energy": "54% on Te and 46% on La"}, {"frequency_cm-1": 284, "part_pm_per_V": 2.62, "kinetic_energy": "51% on N, 35% on F and 14% on La"}]}, "of_the_largest_n3r_over_the_permittivity": {"light_polarised": "at θ = 52° from z and φ = 0° from x", "field": "at θ = 40° from z and φ = 0° from x", "refractive_index": 2.629, "r_pm_per_V": 9.78, "electrons_part_pm_per_V": 2.44, "ions_part_pm_per_V": 7.34, "clamped_permittivity_along_the_field": 27.4, "vibrations_that_give_most": [{"frequency_cm-1": 66, "part_pm_per_V": 4.36, "kinetic_energy": "54% on Te and 46% on La"}, {"frequency_cm-1": 284, "part_pm_per_V": 1.66, "kinetic_energy": "51% on N, 35% on F and 14% on La"}]}, "r_pm_per_V": {"r51": -13.2, "r13": -3.1}, "electrons_parts_pm_per_V": {"r51": -2.32, "r13": -2.09}, "ions_parts_pm_per_V": {"r51": -10.9, "r13": -1.0}, "refractive_indices_for_light_polarised": {"across c": 2.685, "along c": 2.549}}, "ground_state": {"method": "r²SCAN", "program": "dft", "energy_above_hull_meV_per_atom": 79, "magnetic_order": "none"}, "notes_on_the_results": {"notes": ["The electrons' response keeps r²SCAN's own gap, which is about 2.2 eV on its k-mesh, though a mesh can miss the band edges. The cell is clamped, as above its acoustic resonances, so the part that a piezoelectric strain adds is left out.", "The product n³r is largest for about the same light and field as r.", "The remaining notes are on the crystal's structure and ground state.", "The crystal lies 79 meV per atom above another structure of this formula, one from our own calculations in space group Cmme."]}, "run_times": {"this_property": ["r²SCAN DFPT Raman tensors and χ⁽²⁾ with their ground state (5 atoms, 72 k-points, further k-points of its own for the field's response): 1.7 min on 16 vCPUs (Intel Xeon).", "r²SCAN DFPT Γ-point phonons, permittivity and Born charges with their ground state (5 atoms, 147 k-points, further k-points of its own for the field's response): 2.8 min on 4 vCPUs (Intel Xeon).", "Together these used 38 vCPU-minutes."]}}